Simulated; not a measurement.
{"formula": "Sr3WO6", "space_group": "C2/m", "property": "relaxed structure and formation energy", "method": {"name": "r²SCAN", "program": "dft", "known_error": "On oxides and halides in our tests, it missed measured formation enthalpies by 0.07 eV per atom and volumes by 1% on average. Its competing phases and elements may have used any of our builds. Put on one zero, their energies agreed within 0.13 meV per atom in nine of ten, but about one magnetic run in fifty ended in another state."}, "notes": ["A learned potential took the relaxation's first steps, and DFT finished it. No distortion of lower symmetry was looked for, except any that an order of spins or orbitals brings, so the crystal may be unstable against one.", "The values with spin–orbit coupling rest on a further run, with no atom moved. All the others leave it out.", "The hull is built from a list of measured and predicted phases of these elements, in the same method. Most of those were relaxed by a learned potential and then loosely by DFT, which in a few left the potential's cell as it was.", "In our tests the cohesive energies of 22 transition metals missed by 0.4 eV per atom on average, and a compound carries its elements' errors in proportion.", "A label such as Sr1 counts that element's sites, in the structure's order.", "The formation energy is relative to fcc Sr (ferromagnetic in r²SCAN, unlike the real metal; the moments lower that metal by about 8 meV per Sr atom), bcc W and O₂ molecules.", "In a wide-gap oxide of Ti, V, Nb, Ta, Mo or W, the gap in r²SCAN is typically 0 to 15% below the measured edge of absorption, by our tests."], "values": {"formation_energy_eV_per_atom": -2.968, "energy_above_hull_meV_per_atom": 25, "cohesive_energy_eV_per_atom": 6.01, "band_gap_eV": 3.39, "gap_is_direct": false, "least_direct_gap_eV": 3.61, "density_g_per_cm3": 6.06, "volume_Å3_per_atom": 14.86, "magnetic_order": "none", "formation_energy_with_spin_orbit_eV_per_atom": -2.963, "band_gap_with_spin_orbit_eV": 3.36, "least_direct_gap_with_spin_orbit_eV": 3.58, "dimensions_of_bonding": 3, "is_polar": false, "nearest_neighbours_Å": {"W–O": 1.93, "Sr–O": 2.41}, "neighbours": {"Sr1": "6 O (4 at 2.41 and 2 at 2.48 Å) [SrO₆ octahedron, angles 83 to 97°]", "Sr2": "7 O (5 at 2.51 to 2.58 and 2 at 3.06 Å) [2 more O at 3.31 Å]", "W": "6 O at 1.93 Å [WO₆ octahedron]", "O1": "1 W at 1.93 Å and 4 Sr (1 at 2.48, 1 at 2.51 and 2 at 3.06 Å)", "O2": "1 W at 1.93 Å and 3 Sr (1 at 2.41, 1 at 2.53 and 1 at 2.58 Å)"}, "shortest_distances_of_other_pairs_Å": {"Sr–W": 3.5, "Sr–Sr": 3.61}, "lowest_mixture_of_other_formulas": [{"formula": "Sr2WO5", "space_group": "C2/m", "share_of_atoms": 0.8, "formation_energy_eV_per_atom": -2.97, "structure_is_from": "our own calculations"}, {"formula": "SrO", "space_group": "Fm-3m", "share_of_atoms": 0.2, "formation_energy_eV_per_atom": -2.976, "structure_is_from": "the Materials Project"}], "energy_above_that_mixture_meV_per_atom": 3}, "structure": {"cell": {"a": 10.099, "b": 5.902, "c": 5.984, "beta": 123.55}, "sites": [["Sr", "2a", 0, 0, 0], ["Sr", "4i", 0.2445, 0, 0.7233], ["W", "2d", 0, 0.5, 0.5], ["O", "4i", 0.2878, 0, 0.1789], ["O", "8j", 0.0637, 0.2712, 0.3479]], "relaxed_in": "r²SCAN", "before_relaxation": {"source": "a calculated one from the Alexandria database", "space_group": "C2/m", "cell": {"a": 10.245, "b": 5.998, "c": 6.034, "beta": 123.55}, "sites": [["Sr", "2a", 0, 0, 0], ["Sr", "4i", 0.2452, 0, 0.7217], ["W", "2d", 0, 0.5, 0.5], ["O", "4i", 0.2873, 0, 0.1748], ["O", "8j", 0.0651, 0.2707, 0.3478]]}}, "notes_on_the_results": {"notes": ["Through its 6 O, Sr1 shares edges with 6 Sr, and corners with 2 Sr (Sr–O–Sr 94°) and 6 W. Through its 7 O, Sr2 shares edges with 7 Sr and 3 W, and corners with 3 Sr and 1 W. Through its 6 O, W shares edges with 6 Sr, and corners with 8 Sr.", "The crystal lies 25 meV per atom above another structure of this formula, one from the Materials Project in space group P1. That structure has a formation energy of −2.994 eV per atom and 14.3 Å³ per atom, and is listed with 60 atoms in its primitive cell. On its own mesh of k-points, that structure's gap is 3.5 eV in r²SCAN. The Materials Project or the COD lists a sample in that space group.", "No moments survive from a start with parallel spins.", "The band gap is indirect, from the zone-boundary point k = (0, 0, 0.5) to the zone-boundary point k = (1, 0, 0). The least direct gap lies at the zone-boundary point k = (1, 0, 0). Here k is in the reciprocal axes of the conventional cell."]}, "run_times": {"relaxation_and_ground_state": ["The learned potential PET-MAD, first guess at the structure, which DFT may not use (10 atoms): 11 s on 4 vCPUs (AMD EPYC).", "r²SCAN single point, 3 runs (10 atoms): from 6 s (48 k-points) to 13 s (294 k-points) on 4 vCPUs (AMD EPYC), summing to 30 s.", "r²SCAN relaxation (10 atoms, 4×4×4 k-mesh, 5 steps): 10 s on 4 vCPUs (AMD EPYC).", "r²SCAN single point with band energies, 3 runs (10 atoms, 4×4×4 k-mesh): from 8 s (bands at 33 k-points) to 13 s (bands at 135 k-points) on 4 vCPUs (AMD EPYC), summing to 31 s.", "r²SCAN+SOC single point with band energies (10 atoms, 48 k-points, bands at 9 k-points): 5 s on 16 vCPUs (AMD EPYC).", "Together these used 6.8 vCPU-minutes."]}}